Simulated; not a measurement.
{"formula": "AgCr(SO4)2", "space_group": "C2/m", "property": "effective masses", "method": {"name": "r²SCAN+U without spin–orbit coupling or phonons, as the bare bands' conductivity masses, averaged over each edge's carriers at 300 K", "program": "The DFT code and BoltzTraP2 26.3.1"}, "notes": ["A carrier's mass is the harmonic mean over directions.", "The distance to the next band is the least at one k-point, among the states within 0.1 eV of the edge.", "The masses are averaged over magnetic domains.", "The moments are held in their order, which a real crystal may have lost at 300 K. Another order, even of nearly the same energy, can halve or double a heavy mass.", "Values are capped at 50 mₑ. A heavier mass is only rough, and the interpolation's noise can make it far too light.", "These masses can depend strongly on the U, and with the same U two codes differed by a quarter in one of our tests. Real carriers in such a crystal may hop as small polarons, which are left out.", "The remaining notes are on the crystal's structure and ground state.", "In our tests on oxides, the gap in r²SCAN with a U missed measured ones by 0.5 eV on average, and was about as often too wide as too narrow.", "r²SCAN+U can choose the wrong magnetic order, or give one to a crystal that really has none."], "caution": "Some of these results are doubtful; see the notes after them.", "values": {"electron_mass_mₑ": 13, "electron_masses_by_direction_mₑ": {"along b": 4.8, "at 4° from a": 39, "at 4° from the normal to the ab plane": "over 50"}, "electron_density_of_states_mass_mₑ": 16, "effective_density_of_conduction_states_at_300_K_per_cm3": 1.6e+21, "distance_to_the_next_conduction_band_of_its_spin_eV": 0.04, "hole_mass_mₑ": 8.5, "hole_masses_by_direction_mₑ": {"at 4° from [10−1]": 5.4, "along b": 10, "at 2° from [101]": 15}, "hole_density_of_states_mass_mₑ": 15, "effective_density_of_valence_states_at_300_K_per_cm3": 1.4e+21, "distance_to_the_next_valence_band_of_its_spin_eV": 0.0}, "structure": {"cell": {"a": 7.998, "b": 5.16, "c": 7.249, "beta": 91.18}, "sites": [["Ag", "2a", 0, 0, 0], ["Cr", "2c", 0, 0, 0.5], ["S", "4i", 0.3597, 0, 0.7135], ["O", "4i", 0.2401, 0, 0.5556], ["O", "4i", 0.2852, 0, 0.893], ["O", "8j", 0.0305, 0.2657, 0.3044]], "relaxed_in": "r²SCAN+U (U = 1 eV on Cr)", "starting_structure": "a calculated one from the Materials Project"}, "ground_state": {"method": "r²SCAN+U", "program": "dft", "energy_above_hull_meV_per_atom": 0, "magnetic_order": "antiferromagnetic"}, "notes_on_the_results": {"notes": ["Electrons: 4.78 mₑ along b, 38.7 at 4° from a and 220 at 4° from the normal to the ab plane, with a harmonic mean of 12.5. Their density-of-states mass, with all bands and valleys, is 16.0 mₑ. At the edge's own wavevector, the next band of its spin lies 0.12 eV higher. Among the states within 0.1 eV of the edge, that vertical distance falls to about 0.04 eV.", "Two bands of one spin meet at the valence top.", "The magnetic cell is twice as large as the crystal's primitive cell. That folds the bands, so the next band can be the same one, brought from another wavevector."], "on_the_method": {"known_error": "We have no test on magnets or on bands as narrow as its electrons' and holes', whose masses depend strongly on the functional and the U, and whose real carriers often hop as small polarons."}}, "run_times": {"this_property": ["r²SCAN+U single point with band energies, 6 runs (24 atoms, 144 k-points, spin-polarised): from 18 s (bands at 1 k-point) to 87 s (bands at 304 k-points) on 16 vCPUs (AMD EPYC), summing to 5.8 min.", "BoltzTraP2, band interpolation and Boltzmann transport (24 atoms, 12 bands, 560 irreducible k-points): 9 s on 4 vCPUs (Intel Xeon).", "Together these used 94 vCPU-minutes."]}}